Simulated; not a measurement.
{"formula": "BaCuPdF6", "space_group": "C2", "property": "magnetic ground state among collinear orders", "method": {"name": "r²SCAN+U (U = 3 eV on Cu)", "program": "dft", "known_error": "It can choose the wrong order, or give one to a crystal that really has none, and on three antiferromagnets of divalent Cu in our tests, r²SCAN with a U made the strongest coupling 1.3 to 1.9 times the measured one. Its competing phases and elements may have used any of our builds. Put on one zero, their energies agreed within 0.13 meV per atom in nine of ten, but about one magnetic run in fifty ended in another state."}, "notes": ["The moments are spins alone, and a site's is that within a sphere whose radius is about 0.4 of its atom's shortest bond.", "A label such as F3 counts that element's sites, in the structure's order.", "Where Cu is beyond divalent, the gap and the moments can be false: r²SCAN with a U gave both to LaCuO₃, whose films are paramagnetic metals (Wang et al., arXiv:2504.07369, 2025)."], "caution": "Some of these results are doubtful; see the notes after them.", "structure": {"cell": {"a": 5.689, "b": 9.333, "c": 5.578, "beta": 92.34}, "sites": [["Ba", "2a", 0, 0, 0], ["Cu", "2b", 0, 0.3238, 0.5], ["Pd", "2b", 0, 0.6616, 0.5], ["F", "4c", 0.1353, 0.4744, 0.7007], ["F", "4c", 0.1694, 0.1794, 0.6867], ["F", "4c", 0.187, 0.8078, 0.7345]], "relaxed_in": "r²SCAN+U (U = 3 eV on Cu)", "starting_structure": "a calculated one from the Alexandria database"}, "values": {"magnetic_order": "ferrimagnetic", "kind_of_order_is_decided_in_this_method": false, "net_moment_μB_per_formula_unit": 1.0, "magnetisation_T": 0.079, "site_moments_μB": {"Cu": -0.81, "Pd": 1.4, "F3": 0.09}, "list_of_orders": [{"order": "spins opposed in all of the Cu–Pd pairs at 3.13 Å, none at 3.22 Å and none of the Cu–Cu pairs at 5.61 Å", "energy_meV_per_magnetic_atom": -1.4}, {"order": "spins opposed in all of the Cu–Pd pairs at 3.13 Å, none at 3.22 Å and all of the Cu–Cu pairs at 5.61 Å", "energy_meV_per_magnetic_atom": -1.4}, {"order": "spins opposed in all of the Cu–Pd pairs at 3.13 Å, half at 3.22 Å and all of the Cu–Cu pairs at 5.61 Å", "energy_meV_per_magnetic_atom": -1.4}, {"order": "the ground state's order (spins opposed in all of the Cu–Pd pairs at 3.13 Å, all at 3.22 Å and none of the Cu–Cu pairs at 5.61 Å)", "energy_meV_per_magnetic_atom": -1.3}, {"order": "parallel spins", "energy_meV_per_magnetic_atom": 0}]}, "ground_state": {"method": "r²SCAN+U", "program": "dft", "energy_above_hull_meV_per_atom": 53}, "notes_on_the_results": {"notes": ["By their coarse meshes of k-points, the list's energies can be several meV off.", "The magnetic order is undecided, since the lowest states are too close to rank with confidence. One of them has opposed spins and no net moment, and the values are for another. Spins are opposed in all of the Cu–Pd pairs at 3.15 Å and in all at 3.22 Å.", "No state is clearly lower than this one, of those found from 13 collinear starts. The list's distances and energies, per Cu or Pd atom, are from rougher runs with fewer k-points, on the structure relaxed from parallel spins. With the two compared states relaxed and with the full k-points, this state lies 1.9 meV per Cu or Pd atom below parallel spins. The gap depends on the order: in r²SCAN+U and on the same k-points, another state, with opposed spins and no net moment, has a gap that is 0.09 eV narrower. In the rougher runs, an opposed order at −1.3 meV per Cu or Pd atom has a gap in r²SCAN+U that is 0.20 eV wider than parallel spins'. The list leaves out further states, from −1.3 up.", "The electrons with a U may settle in several states, and this is the lowest that a search found in this cell.", "The crystal has moments on Pd, which has no U, and in our tests on such compounds the gap in r²SCAN+U was typically a third of HSE06's."]}}